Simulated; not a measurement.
{"formula": "YPt3B", "space_group": "P2_1/m", "property": "plasma frequency and Fermi velocity", "method": {"name": "r²SCAN", "program": "The DFT code and BoltzTraP2 26.3.1", "known_error": "In our tests on 28 metals, its plasma frequencies missed the measured ones by 13% in the median and were mostly too high, most of all in the magnets Fe and FeSn, at 1.7 and 2.6 times the measured."}, "notes": ["BoltzTraP2 interpolated the bands from 356 irreducible k-points. The sums over the Fermi surface are at 300 K, without spin–orbit coupling. The plasma frequency is Drude's, unscreened. All electrons are taken to have one mean free path λ, which isn't calculated. Correlations that make electrons heavier are left out."], "caution": "The crystal's structure or ground state is in some doubt; see the notes after the results.", "values": {"plasma_frequency_eV": 3.32, "rms_fermi_velocity_1e5_m_per_s": 5.28, "resistivity_times_mean_free_path_1e-16_ohm_m2": 25.6, "lowest_plasma_frequency_eV": 2.1, "highest_plasma_frequency_eV": 4.12, "resistivity_times_mean_free_path_along_best_axis_1e-16_ohm_m2": 17.8, "resistivity_times_mean_free_path_along_worst_axis_1e-16_ohm_m2": 53.6}, "structure": {"cell": {"a": 5.268, "b": 5.594, "c": 5.384, "beta": 96.5}, "sites": [["Y", "2e", 0.1414, 0.25, 0.2], ["Pt", "2e", 0.8665, 0.25, 0.6809], ["Pt", "4f", 0.36, 0.0062, 0.7416], ["B", "2e", 0.6284, 0.25, 0.962]], "relaxed_in": "r²SCAN", "starting_structure": "a calculated one from the Alexandria database"}, "ground_state": {"method": "r²SCAN", "program": "dft", "energy_above_hull_meV_per_atom": 85, "magnetic_order": "none"}, "notes_on_the_results": {"notes": ["The plasma frequency is 4.12 eV at 7° from [101], 3.41 at 5° from [10−1] and 2.10 along b, with a root mean square of 3.32. On their own k-mesh, these sums have 0.24 states per eV and atom at the Fermi level.", "The resistivity times λ is 17.8 × 10⁻¹⁶ Ω m² at 2° from [101], 23.6 at 3° from [10−1] and 53.6 along b, with a harmonic mean of 25.6.", "The remaining notes are on the crystal's structure and ground state.", "The crystal lies 85 meV per atom above another structure of this formula, one built by analogy with a form of CePt₃B, in space group P4mm."]}, "run_times": {"this_property": ["r²SCAN single point with band energies, 3 runs (10 atoms, 300 k-points): from 17 s (bands at 356 k-points) to 25 s (bands at 138 k-points) on 16 vCPUs (Intel Xeon), summing to 63 s.", "BoltzTraP2, band interpolation and Boltzmann transport, 2 runs (10 atoms, 4 bands): 3 s (138 irreducible k-points) and 3 s (356 irreducible k-points) on 4 vCPUs (AMD EPYC).", "Together these used 17 vCPU-minutes."]}}